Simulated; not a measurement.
{"formula": "La3RuBi", "space_group": "P6_3/mmc", "property": "Mössbauer parameters", "of": {"nucleus": "99Ru"}, "method": {"name": "r²SCAN+rVV10", "program": "dft", "known_error": "In our tests its isomer shifts missed 11 measured ones by 0.06 mm/s on average, of a range of 1.9."}, "notes": ["The parameters are for atoms at rest. Velocities are for the γ ray of 89.4 keV. The coupling is eQVzz, for the excited level's tabulated quadrupole moment Q of +231 mb (Stone, IAEA, INDC(NDS)-0833, 2021).", "The isomer shift is against Ru metal, from the density at the nucleus by a straight line that is fitted to the measured shifts of 11 sites. Four of those are complex ions, which we calculated in salts of our own choice. We haven't compared this nucleus's calculated couplings with measured ones.", "Spin–orbit coupling is left out, which can move the gradients at and beside Bi. In our tests it moved some heavy elements' by next to nothing, and Bi's in Bi₂Se₃ by over half."], "caution": "The crystal's structure or ground state is in some doubt; see the notes after the results.", "structure": {"cell": {"a": 7.548, "c": 6.044}, "sites": [["La", "6h", 0.8221, 0.6442, 0.25], ["Ru", "2a", 0, 0, 0], ["Bi", "2c", "1/3", "2/3", 0.25]], "relaxed_in": "r²SCAN+rVV10", "starting_structure": "a calculated one from the Open Quantum Materials Database"}, "values": {"sites": {"Ru": {"isomer_shift_mm_per_s": 0.28, "quadrupole_coupling_mm_per_s": -0.93, "Vzz_1e21_V_per_m2": -12.0, "asymmetry": 0, "Vzz_axis": "along c (towards a neighbouring Ru)"}}}, "ground_state": {"method": "r²SCAN+rVV10", "program": "dft", "energy_above_hull_meV_per_atom": 59, "magnetic_order": "none"}, "notes_on_the_results": {"notes": ["By Löwdin's projections, Ru's d orbitals hold 7.44 electrons, and dxy + dx²−y² − (dxz + dyz)/2 − dz² is +0.10, with z along the axis of Vzz. These counts move charge from anions to cations, so they compare only between sites with like neighbours, and to about 0.03 electron. A positive imbalance makes Vzz more positive, but uneven p orbitals, which aren't counted, often outweigh it.", "The remaining notes are on the crystal's structure and ground state.", "The crystal lies 59 meV per atom above another structure of this formula, one built by analogy with a form of La₃RuSb, in space group Pnma."]}, "run_times": {"this_property": ["r²SCAN+rVV10 single point with electric field gradients, 2 runs (10 atoms): 15 s (891 k-points) and 20 s (1,694 k-points) on 16 vCPUs (AMD EPYC).", "r²SCAN+rVV10 single point (10 atoms, 392 k-points): 26 s on 4 vCPUs (AMD EPYC).", "Together these used 11 vCPU-minutes."]}}